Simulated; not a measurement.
{"formula": "Ho2NBr3", "space_group": "C2/m", "property": "relaxed structure and formation energy", "method": {"name": "r²SCAN+rVV10", "program": "our DFT code", "known_error": "On layered crystals in our tests, it missed measured formation enthalpies by 0.08 eV per atom and volumes by 1.9% on average. Its competing phases and elements may have used any of our builds. Put on one zero, their energies agreed within 0.13 meV per atom in nine of ten, but about one magnetic run in fifty ended in another state."}, "notes": ["A learned potential took the relaxation's first steps, and DFT finished it. No distortion of lower symmetry was looked for, except any that an order of spins or orbitals brings, so the crystal may be unstable against one.", "The hull is built from a list of measured and predicted phases of these elements, in the same method. Most of those were relaxed by a learned potential and then loosely by DFT, which in a few left the potential's cell as it was.", "A label such as Ho1 counts that element's sites, in the structure's order.", "Ho is calculated as trivalent, with its 4f electrons held in the core, so their moment and levels are left out. Its PAW file is pslibrary's, regenerated with an added f projector that was set by agreement with VASP.", "Holding 4f in the core leaves false steps in formation energy from one lanthanide to the next. The energy above the hull mostly cancels these steps. A frozen 4f shell overstates the lanthanides' contraction. In our r²SCAN tests against measured cells, insulators' volumes were typically 2% too large with Pr or Nd and 1 to 2% too small with Dy to Tm, against 0.5% too large with Y, La or Lu.", "The gap in r²SCAN+rVV10 is usually too narrow, but the 4f levels that are left out, above all Pr's and Tb's, can really lie inside a wide gap, and make the real one narrower still."], "caution": "Some of these results are doubtful; see the notes after them.", "values": {"formation_energy_eV_per_atom": -2.142, "energy_above_hull_meV_per_atom": 6, "band_gap_eV": 2.07, "gap_is_direct": false, "least_direct_gap_eV": 2.52, "density_g_per_cm3": 6.48, "volume_Å3_per_atom": 24.93, "magnetic_order_without_4f_moments": "none", "dimensions_of_bonding": 2, "is_polar": false, "nearest_neighbours_Å": {"Ho–N": 2.21, "Ho–Br": 2.85}, "neighbours": {"Ho1": "2 N at 2.21 and 2.23 Å (84° apart), 5 Br (2 at 2.85, 2 at 2.86 and 1 at 3.77 Å) and 7 Ho at 3.31 to 3.82 Å", "Ho2": "2 N at 2.29 Å (113° apart) and 5 Br at 2.92 to 2.98 Å", "N": "4 Ho (1 at 2.21, 1 at 2.23 and 2 at 2.29 Å)", "Br1": "3 Ho (1 at 2.93 and 2 at 2.98 Å)", "Br2": "4 Ho (2 at 2.85, 1 at 2.94 and 1 at 3.77 Å)", "Br3": "3 Ho (2 at 2.86 and 1 at 2.92 Å)"}, "lowest_mixture_of_other_formulas": [{"formula": "HoBr3", "space_group": "C2/m", "share_of_atoms": 0.667, "formation_energy_eV_per_atom": -2.129, "structure_is_by_analogy": true}, {"formula": "HoN", "space_group": "Fm-3m", "share_of_atoms": 0.333, "formation_energy_eV_per_atom": -2.128, "structure_is_from": "the Materials Project"}], "energy_above_that_mixture_meV_per_atom": -14}, "structure": {"cell": {"a": 16.804, "b": 3.818, "c": 10.952, "beta": 121.59}, "sites": [["Ho", "4i", 0.0802, 0, 0.4557], ["Ho", "4i", 0.3657, 0, 0.2139], ["N", "4i", 0.0741, 0, 0.654], ["Br", "4i", 0.1631, 0, 0.015], ["Br", "4i", 0.2758, 0, 0.383], ["Br", "4i", 0.4525, 0, 0.7604]], "relaxed_in": "r²SCAN+rVV10", "before_relaxation": {"source": "a calculated one, made by putting other elements into a structure from the Materials Project or the Crystallography Open Database and relaxing it with the learned potential PET-OMat", "space_group": "C2/m", "cell": {"a": 19.373, "b": 3.856, "c": 11.892, "beta": 127.22}, "sites": [["Ho", "4i", 0.0684, 0, 0.46], ["Ho", "4i", 0.3643, 0, 0.216], ["N", "4i", 0.0747, 0, 0.6533], ["Br", "4i", 0.1745, 0, 0.0114], ["Br", "4i", 0.2941, 0, 0.3837], ["Br", "4i", 0.4721, 0, 0.7524]]}}, "notes_on_the_results": {"notes": ["Through its 2 N and 5 Br, Ho1 shares edges with 9 Ho, and a corner with 1 Ho. Through its 2 N and 5 Br, Ho2 shares edges with 8 Ho, and a corner with 1 Ho.", "The strongest bonds, judged by their lengths, form layers, and the shortest contact between those is Br–Br at 3.65 Å.", "The formation energy is relative to hcp Ho (taken without spin, though weak 5d moments would lower that metal by about 20 meV per atom in r²SCAN with 4f frozen), N₂ molecules and solid Br₂.", "The crystal lies 6 meV per atom above another structure of this formula, one built by analogy with a form of Gd₂NBr₃, in space group P-1. That structure has a formation energy of −2.148 eV per atom and 25.5 Å³ per atom, and is listed with 24 atoms in its primitive cell. On its own mesh of k-points, that structure's gap is 3.7 eV in r²SCAN+rVV10.", "No moments survive from a start with parallel spins.", "The band gap is indirect, from the zone-boundary point k = (0.5, 0.5, 0) to the zone-boundary point k = (1, 0, 0). The least direct gap lies at a point near k = (0.81, 0, −0.12). Here k is in the reciprocal axes of the conventional cell."]}, "run_times": {"relaxation_and_ground_state": ["Our DFT code, r²SCAN+rVV10 single point (12 atoms, 24 k-points, spin-polarised): 17 s on 4 vCPUs (Intel Xeon).", "Our DFT code, r²SCAN+rVV10 relaxation, 3 runs (12 atoms): from 5 s (36 k-points, 2 steps) to 11 s (144 k-points, 2 steps) on 16 vCPUs (Intel Xeon), summing to 25 s.", "Our DFT code, r²SCAN+rVV10 single point with band energies (12 atoms, 36 k-points, bands at 60 k-points): 8 s on 16 vCPUs (Intel Xeon).", "Our DFT code, r²SCAN+rVV10 single point with band energies, 3 runs (12 atoms, 36 k-points): from 12 s (bands at 11 k-points) to 27 s (bands at 22 k-points) on 4 vCPUs, summing to 58 s.", "Together these used 14 vCPU-minutes."]}}